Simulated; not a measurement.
{"material": "amorphous SiO₂/largely crystalline HfO₂ with an oxide layer of 75% P and 25% Ba", "family": "dipole layers between amorphous silica and largely crystalline hafnia", "design": {"dopant": "P", "codopant": "Ba", "share": 25}, "added_cations_1e14_per_cm2": {"Ba": 1.81, "P": 5.44}, "method": "Learned potentials made this structure. NEP89 quenched the two films, and PET-MAD relaxed them, and then, with every mass set to 25 u, melted the middle of the stack at 5000 K, held it at 3200 K for 4.5 ps, cooled it to 1400 K in 9 ps and then to 100 K, and relaxed it. r²SCAN at 500 eV (PAW, Γ point, dipole correction) then relaxed it for up to 12 steps, towards 0.12 eV/Å. Atoms tagged 0 stayed where the potentials put them, and those tagged 2 moved as one body. The undoped stacks' and crystalline oxides' values were calculated beforehand in the DFT code, with the same PAW files. A threshold shift is the vacuum step of a blank, which is the same stack with a layer of HfO₂, less this stack's. In trials with P alone, no chain of bonds joined the silica to the hafnia in 3 of 16 cells. The shift of such a cell is that of two separate faces with the oxide between them, and not of a bonded gate stack.", "check_against_measurements": "This method missed its check: for six elements, differences between mean shifts were 0.32 V off, where 0.25 was allowed and predicting no change gives 0.44. That supports a large change's direction, and not its size. The other quantities are unchecked. No measured shift was compared for Ba. No measured shift was compared for P.", "limits": "There is no silicon channel, gate metal or fixed charge, and the layer was put at the interface by hand. The potentials have no explicit long-range electrostatics. PET-MAD's energies favour large dipoles more than r²SCAN's do, so it probably exaggerates differences between layers. The slab's free faces can set its gap. The melt's height is fixed by an assumed volume for each oxide, which the added thickness mostly repeats.", "note": "This is one small glass. Its step scatters from glass to glass by 0.6 to 1.2 V, depending on the layer, so only the mean of many is a prediction. A state's shares are as the DFT code divides it among the atoms, and another division would give other shares.", "zero_of_the_shifts": "The blank only adds HfO₂ to HfO₂, which should shift nothing, yet its vacuum step lies 0.26 ± 0.05 V from that of the stack with no layer, for an unknown cause. So the zero of these shifts is unsure by about that much, and those from the blank were mostly more negative than the measured ones.", "threshold_shift_of_all_cells_V": {"mean": -0.817, "standard_error": 0.097, "cells": 127, "mean_from_the_stack_with_no_layer": -0.553}, "r2SCAN": {"vacuum_step_hafnia_less_silica_eV": 0.6, "slab_gap_eV": 3.504, "highest_filled_state_shares": {"O": 0.96, "Si": 0.0, "Hf": 0.04, "Ba": 0.0, "P": 0.0}, "lowest_empty_state_shares": {"O": 0.7, "Si": 0.29, "Hf": 0.0, "Ba": 0.01, "P": 0.0}, "threshold_shift_V": -1.397, "largest_force_left_eV_per_angstrom": 0.219, "dopants": {"Ba": {"effective_coordination_number": 6.3, "oxygen_bond_angstrom": 2.819, "share_of_its_oxygens_on_Si": 0.15, "share_of_its_oxygens_on_Hf": 0.38}, "P": {"effective_coordination_number": 3.88, "oxygen_bond_angstrom": 1.538, "share_of_its_oxygens_on_Si": 0.0, "share_of_its_oxygens_on_Hf": 0.64}}, "Si_O_Si_bridges": 48, "oxygens_on_one_Si": 0, "O_O_bonds": 0}, "structure_from_the_learned_potentials": {"cell_angstrom": [10.5, 10.5, 30.0], "elements": "O Si O O Si O O O Si O O O Si Si O O Si O O Si Si Si O O O O O O O Si Si O O Si O Si Si O Si O O O O O O O Si O O Si O Si O Si O Si O O O Si O O O Si O O Si Si O O O O O O Hf O O Hf O Hf O Hf O O Hf O O O O O O Hf O O Hf Hf O O Hf O Hf O O O O O O Hf Hf Hf O Hf O Hf Hf O Hf O O O O Hf O O O Hf Hf O O Hf O O O Hf O O Hf O O O Hf O O O O Ba O O P O O P O O O P O O O O O P P O Ba O O O P", "tags": "1110100111100111100000000110110111001101000010001111101001101001000010112221222212112121221121211111221121111122211211221122122112221211122212211111111111111111111111111", "positions_angstrom": [[0.367, 8.424, 12.313], [9.685, 9.475, 11.927], [5.972, 6.179, 9.008], [5.727, 4.44, 7.215], [4.093, 8.205, 11.577], [9.86, 3.636, 5.816], [4.069, 10.345, 7.554], [7.505, 7.886, 10.324], [0.692, 1.563, 11.75], [6.863, 3.902, 9.604], [5.612, 8.078, 12.296], [3.89, 1.062, 5.212], [5.192, 7.603, 6.0], [6.129, 1.227, 10.778], [0.921, 4.679, 9.856], [3.226, 5.743, 9.026], [1.619, 5.981, 9.136], [2.062, 2.992, 5.564], [9.553, 6.292, 5.974], [6.739, 4.906, 8.373], [4.602, 10.347, 6.009], [10.162, 10.208, 6.441], [0.714, 2.523, 7.752], [4.682, 3.587, 5.127], [3.867, 2.398, 7.47], [8.226, 9.019, 12.583], [2.212, 1.283, 12.205], [0.279, 1.008, 5.644], [8.955, 2.36, 9.116], [8.502, 8.65, 9.265], [3.622, 2.554, 5.85], [1.31, 7.242, 10.129], [4.834, 1.59, 11.703], [6.947, 8.749, 11.58], [6.201, 0.14, 6.176], [4.479, 6.776, 8.843], [1.288, 7.21, 11.759], [0.602, 1.384, 10.152], [4.22, 1.172, 8.496], [3.213, 0.961, 9.752], [7.399, 4.626, 5.239], [4.439, 8.884, 5.302], [8.222, 4.952, 7.686], [5.248, 6.187, 5.205], [5.682, 1.376, 9.211], [1.017, 6.368, 7.681], [5.783, 4.693, 5.623], [9.318, 7.638, 8.309], [0.575, 5.79, 12.18], [0.147, 4.49, 11.292], [3.659, 9.736, 11.769], [3.462, 0.778, 11.349], [10.154, 0.471, 12.388], [8.778, 4.847, 6.14], [6.482, 10.184, 11.034], [7.301, 9.563, 6.679], [8.658, 9.953, 5.9], [0.464, 3.125, 12.105], [2.867, 7.328, 12.204], [10.303, 7.266, 7.065], [7.414, 2.115, 11.243], [10.142, 0.188, 7.996], [4.367, 7.405, 7.37], [8.141, 3.183, 10.242], [7.586, 9.566, 8.282], [0.325, 8.695, 6.411], [10.347, 1.604, 8.763], [0.586, 2.57, 6.136], [9.035, 4.308, 11.013], [6.732, 8.081, 6.277], [9.455, 9.481, 10.306], [4.323, 7.894, 10.012], [8.76, 9.405, 22.858], [5.261, 6.682, 23.058], [1.762, 8.156, 24.443], [2.527, 1.51, 18.676], [3.503, 1.761, 24.867], [0.008, 0.32, 23.337], [5.254, 4.153, 22.861], [0.008, 5.569, 23.344], [9.35, 3.327, 15.276], [5.263, 8.156, 24.448], [2.925, 9.725, 17.185], [0.237, 3.739, 17.402], [7.009, 0.318, 23.344], [7.612, 0.201, 20.944], [7.007, 1.758, 24.872], [2.455, 4.396, 18.764], [0.011, 9.452, 24.81], [1.759, 6.682, 23.055], [2.097, 7.134, 16.152], [9.388, 9.682, 20.465], [1.757, 1.432, 23.051], [8.124, 10.189, 16.064], [8.755, 2.905, 24.448], [1.497, 8.432, 17.654], [0.09, 5.479, 21.222], [0.693, 9.284, 19.355], [5.055, 2.948, 21.094], [4.115, 6.317, 17.346], [1.755, 2.904, 24.444], [7.014, 9.452, 24.82], [10.491, 9.672, 16.836], [8.909, 5.201, 19.318], [3.51, 7.012, 24.867], [1.426, 6.679, 19.098], [0.441, 2.978, 20.067], [6.9, 1.049, 19.329], [8.909, 6.466, 20.899], [1.714, 1.616, 20.573], [0.007, 1.757, 24.868], [3.509, 5.569, 23.342], [8.76, 6.682, 23.056], [1.879, 8.258, 20.861], [0.441, 4.759, 19.323], [8.758, 1.435, 23.055], [3.558, 6.089, 19.304], [6.738, 2.712, 17.77], [3.513, 9.454, 24.819], [0.012, 7.01, 24.872], [10.266, 8.023, 21.229], [6.925, 4.651, 19.267], [5.266, 9.403, 22.862], [5.259, 1.431, 23.058], [7.142, 5.548, 21.181], [8.762, 8.156, 24.445], [7.008, 5.568, 23.346], [7.048, 2.871, 20.265], [8.673, 10.416, 18.525], [3.508, 0.318, 23.341], [6.998, 4.2, 24.822], [1.765, 9.403, 22.858], [6.198, 1.958, 15.374], [5.255, 2.906, 24.447], [3.206, 2.636, 21.329], [0.081, 0.502, 21.264], [3.794, 10.289, 18.892], [8.749, 4.155, 22.864], [7.012, 7.008, 24.873], [1.755, 4.153, 22.861], [2.463, 3.124, 17.229], [0.0, 4.2, 24.818], [3.504, 4.203, 24.819], [9.414, 6.96, 17.283], [7.309, 5.424, 17.307], [5.834, 8.931, 15.343], [7.89, 8.049, 19.891], [4.923, 4.44, 19.776], [5.729, 1.996, 16.798], [2.793, 4.721, 15.936], [1.17, 2.228, 15.825], [6.582, 8.021, 19.049], [4.284, 6.564, 14.899], [3.244, 6.625, 21.184], [4.393, 2.743, 16.891], [8.024, 6.732, 16.83], [7.072, 7.932, 17.545], [5.571, 0.585, 17.455], [5.832, 9.323, 19.186], [2.86, 10.239, 20.774], [5.053, 1.21, 19.987], [10.292, 2.748, 16.273], [3.324, 6.182, 16.008], [3.199, 8.291, 19.188], [7.029, 4.332, 14.734], [7.647, 6.901, 15.369], [9.582, 1.546, 17.045], [5.795, 6.766, 19.335], [9.221, 10.473, 17.02]]}, "structure_after_r2SCAN": {"cell_angstrom": [10.5, 10.5, 30.0], "elements": "O Si O O Si O O O Si O O O Si Si O O Si O O Si Si Si O O O O O O O Si Si O O Si O Si Si O Si O O O O O O O Si O O Si O Si O Si O Si O O O Si O O O Si O O Si Si O O O O O O Hf O O Hf O Hf O Hf O O Hf O O O O O O Hf O O Hf Hf O O Hf O Hf O O O O O O Hf Hf Hf O Hf O Hf Hf O Hf O O O O Hf O O O Hf Hf O O Hf O O O Hf O O Hf O O O Hf O O O O Ba O O P O O P O O O P O O O O O P P O Ba O O O P", "tags": "1110100111100111100000000110110111001101000010001111101001101001000010112221222212112121221121211111221121111122211211221122122112221211122212211111111111111111111111111", "positions_angstrom": [[0.436, 8.421, 12.279], [9.707, 9.405, 11.901], [5.979, 6.187, 8.98], [5.727, 4.44, 7.215], [4.106, 8.181, 11.58], [9.86, 3.636, 5.816], [4.069, 10.345, 7.554], [7.475, 7.875, 10.284], [0.672, 1.53, 11.757], [6.848, 3.889, 9.589], [5.629, 8.018, 12.252], [3.89, 1.062, 5.212], [5.192, 7.603, 6.0], [6.133, 1.199, 10.77], [0.944, 4.647, 9.848], [3.237, 5.723, 8.99], [1.632, 5.958, 9.134], [2.062, 2.992, 5.564], [9.553, 6.292, 5.974], [6.739, 4.906, 8.373], [4.602, 10.347, 6.009], [10.162, 10.208, 6.441], [0.714, 2.523, 7.752], [4.682, 3.587, 5.127], [3.867, 2.398, 7.47], [8.277, 8.881, 12.528], [2.191, 1.252, 12.185], [0.279, 1.008, 5.644], [8.934, 2.338, 9.083], [8.492, 8.636, 9.263], [3.622, 2.554, 5.85], [1.341, 7.206, 10.134], [4.844, 1.549, 11.692], [6.957, 8.722, 11.576], [6.201, 0.14, 6.176], [4.479, 6.776, 8.843], [1.323, 7.171, 11.768], [0.6, 1.403, 10.145], [4.22, 1.172, 8.496], [3.213, 0.989, 9.746], [7.399, 4.626, 5.239], [4.439, 8.884, 5.302], [8.222, 4.952, 7.686], [5.248, 6.187, 5.205], [5.694, 1.349, 9.198], [1.017, 6.368, 7.681], [5.783, 4.693, 5.623], [9.318, 7.638, 8.309], [0.584, 5.762, 12.162], [0.148, 4.471, 11.279], [3.654, 9.707, 11.697], [3.46, 0.76, 11.349], [10.086, 0.441, 12.311], [8.778, 4.847, 6.14], [6.535, 10.174, 11.042], [7.301, 9.563, 6.679], [8.658, 9.953, 5.9], [0.38, 3.089, 12.108], [2.902, 7.28, 12.216], [10.303, 7.266, 7.065], [7.426, 2.104, 11.228], [10.142, 0.188, 7.996], [4.367, 7.405, 7.37], [8.137, 3.179, 10.213], [7.586, 9.566, 8.282], [0.325, 8.695, 6.411], [10.347, 1.604, 8.763], [0.586, 2.57, 6.136], [9.048, 4.311, 10.932], [6.732, 8.081, 6.277], [9.485, 9.428, 10.278], [4.314, 7.876, 10.005], [9.992, 7.501, 22.359], [6.492, 4.778, 22.559], [2.993, 6.253, 23.944], [3.749, -0.342, 18.194], [4.734, -0.143, 24.368], [1.239, -1.584, 22.838], [6.486, 2.249, 22.362], [1.239, 3.665, 22.845], [10.692, 1.542, 14.798], [6.495, 6.252, 23.949], [4.197, 7.828, 16.648], [1.499, 1.895, 16.952], [8.24, -1.586, 22.846], [8.864, -1.606, 20.382], [8.238, -0.146, 24.373], [3.7, 2.588, 18.292], [1.242, 7.548, 24.312], [2.99, 4.778, 22.556], [3.157, 5.24, 15.667], [10.614, 7.866, 19.925], [2.989, -0.471, 22.552], [9.353, 8.407, 15.509], [9.986, 1.001, 23.949], [2.698, 6.605, 17.149], [1.316, 3.632, 20.73], [1.94, 7.495, 18.837], [6.285, 1.097, 20.562], [5.292, 4.592, 16.784], [2.987, 1.0, 23.946], [8.246, 7.548, 24.322], [11.722, 7.847, 16.291], [10.159, 3.456, 18.79], [4.742, 5.108, 24.368], [2.638, 4.871, 18.586], [1.68, 1.136, 19.566], [8.129, -0.791, 18.758], [10.158, 4.656, 20.42], [2.934, -0.226, 20.109], [1.239, -0.146, 24.369], [4.74, 3.665, 22.843], [9.991, 4.779, 22.558], [3.101, 6.433, 20.369], [1.681, 2.934, 18.85], [9.989, -0.469, 22.556], [4.802, 4.287, 18.793], [8.032, 0.719, 17.046], [4.744, 7.551, 24.32], [1.244, 5.106, 24.373], [11.501, 6.199, 20.698], [8.168, 2.884, 18.805], [6.498, 7.499, 22.363], [6.49, -0.473, 22.559], [8.388, 3.711, 20.679], [9.993, 6.252, 23.946], [8.24, 3.664, 22.847], [8.268, 1.052, 19.638], [9.904, 8.566, 17.973], [4.74, -1.585, 22.842], [8.23, 2.297, 24.323], [2.996, 7.5, 22.359], [7.196, -0.047, 14.739], [6.486, 1.002, 23.948], [4.453, 0.781, 20.831], [1.31, -1.356, 20.774], [5.006, 8.455, 18.402], [9.981, 2.251, 22.365], [8.244, 5.104, 24.374], [2.987, 2.249, 22.362], [3.721, 1.288, 16.787], [1.232, 2.296, 24.319], [4.735, 2.3, 24.32], [10.557, 5.161, 16.629], [8.476, 3.617, 16.82], [6.638, 7.047, 15.033], [9.116, 6.217, 19.376], [6.156, 2.629, 19.281], [6.901, 0.044, 16.208], [4.019, 2.876, 15.464], [2.457, 0.389, 15.364], [7.802, 6.208, 18.554], [5.278, 4.817, 14.317], [4.46, 4.802, 20.665], [5.631, 0.889, 16.419], [9.144, 4.936, 16.275], [8.237, 6.132, 17.037], [6.705, -1.333, 16.916], [7.052, 7.503, 18.713], [4.103, 8.408, 20.303], [6.289, -0.619, 19.435], [11.586, 0.918, 15.812], [4.433, 4.369, 15.492], [4.414, 6.473, 18.691], [8.299, 2.388, 14.381], [8.657, 5.068, 14.846], [10.841, -0.283, 16.532], [7.011, 4.954, 18.842], [10.449, 8.647, 16.473]]}, "run_times": ["melt and quench of 2 cells with the learned potential PET-MAD, 64 runs (169 atoms): 2,009 to 7,471 s each on 4 vCPUs (AMD EPYC, Intel Xeon).", "r²SCAN relaxation, 128 runs (169 atoms): 152 to 1,384 s each on 16 vCPUs (AMD EPYC, Intel Xeon).", "HSE06 single point, 4 runs (169 atoms): 619 to 763 s each on 16 vCPUs (AMD EPYC)."]}